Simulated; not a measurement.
{"formula": "Mn2Au8Al", "space_group": "C2/m", "property": "plasma frequency and Fermi velocity", "method": {"name": "r²SCAN", "program": "The DFT code and BoltzTraP2 26.3.1", "known_error": "In our tests on 28 metals, its plasma frequencies missed the measured ones by 13% in the median and were mostly too high, most of all in the magnets Fe and FeSn, at 1.7 and 2.6 times the measured."}, "notes": ["BoltzTraP2 interpolated the bands from 3692 irreducible k-points. The sums over the Fermi surface are at 300 K, without spin–orbit coupling. The plasma frequency is Drude's, unscreened. All electrons are taken to have one mean free path λ, which isn't calculated. Correlations that make electrons heavier are left out.", "These are the figures of the magnetic order that is given, and can change much with that order.", "The remaining notes are on the crystal's structure and ground state.", "r²SCAN can give a metal moments that are too large, or that the real one lacks, and can choose the wrong order."], "caution": "The crystal's structure or ground state is in some doubt; see the notes after the results.", "structure": {"cell": {"a": 14.484, "b": 4.169, "c": 6.403, "beta": 106.43}, "sites": [["Mn", "4i", 0.2791, 0, 0.3562], ["Au", "4i", 0.0976, 0, 0.4417], ["Au", "4i", 0.1752, 0, 0.9087], ["Au", "4i", 0.3539, 0, 0.8068], ["Au", "4i", 0.4593, 0, 0.2656], ["Al", "2a", 0, 0, 0]], "relaxed_in": "r²SCAN", "starting_structure": "a calculated one from the Alexandria database"}, "values": {"plasma_frequency_eV": 4.42, "rms_fermi_velocity_1e5_m_per_s": 6.85, "resistivity_times_mean_free_path_1e-16_ohm_m2": 18.2, "lowest_plasma_frequency_eV": 3.55, "highest_plasma_frequency_eV": 5.26, "resistivity_times_mean_free_path_along_best_axis_1e-16_ohm_m2": 13.3, "resistivity_times_mean_free_path_along_worst_axis_1e-16_ohm_m2": 27.4}, "ground_state": {"method": "r²SCAN", "program": "dft", "energy_above_hull_meV_per_atom": 34, "magnetic_order": "antiferromagnetic"}, "notes_on_the_results": {"notes": ["The plasma frequency is 5.26 eV along b, 4.29 at 11° from a and 3.55 at 11° from the normal to the ab plane, with a root mean square of 4.42. On their own k-mesh, these sums have 0.27 states per eV and atom at the Fermi level.", "The resistivity times λ is 13.3 × 10⁻¹⁶ Ω m² along b, 18.9 at 8° from a and 27.4 at 8° from the normal to the ab plane, with a harmonic mean of 18.2.", "The remaining notes are on the crystal's structure and ground state.", "Against the structure on which the magnetic orders were first compared, the lowest one's relaxation strains the crystal by up to 1.4% and shifts atoms by up to 0.12 Å."]}, "run_times": {"this_property": ["r²SCAN single point with band energies, 31 runs (22 atoms, 288 k-points, spin-polarised): from 74 s (bands at 64 k-points) to 3.1 min (bands at 263 k-points) on 16 vCPUs, summing to 72 min.", "BoltzTraP2, band interpolation and Boltzmann transport, 4 runs (22 atoms, 18 bands): from 4 s (64 irreducible k-points) to 21 s (1,301 irreducible k-points) on 4 vCPUs (AMD EPYC), summing to 39 s.", "BoltzTraP2, band interpolation and Boltzmann transport (22 atoms, 18 bands, 3,692 irreducible k-points): 38 s on 32 vCPUs (AMD EPYC).", "Together these used 20 vCPU-hours."]}}